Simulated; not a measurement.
{"conductor": "Mo (bcc)", "grain_boundary": "asymmetric 35.4° boundary (1 -4 1)/(-11 -4 5) (Σ27)", "guest": "C", "series": ["C at the asymmetric 35.4° boundary (1 -4 1)/(-11 -4 5) (Σ27) of Mo (bcc)", "3.17 guests per nm² at the asymmetric 35.4° boundary (1 -4 1)/(-11 -4 5) (Σ27) of Mo (bcc)"], "method_of_the_energies": "Plane-wave PAW DFT in our DFT code, at 0 K, without vibrations or spin–orbit coupling. The periodic cell has 256 atoms, and two boundaries about 16 Å apart, which an inversion makes alike. r²SCAN relaxed its atoms (to 0.015 eV/Å, on a coarser mesh, and without the program's test for saddles) and its third vector. The energies are single points on a mesh of 16 k-points in the whole zone, in a single layer along the normal, with a Gaussian smearing of 0.15 eV extrapolated to none, and with the search for lower electronic states on. Those in PBEsol and RPBE are on r²SCAN's structures, scaled evenly to each method's own bulk volume. The plane waves fade out smoothly around 540 eV in r²SCAN, 510 eV in PBEsol and 510 eV in RPBE. The segregation energy is the mean cost of moving a guest to the boundary from the perfect crystal, so a negative one favours the boundary. In the perfect crystal the guest has the lowest of 2 forms that r²SCAN relaxed, in holes that a learned potential proposed or in an atom's place. That cell is fixed, and has 144 sites and 64 k-points. Any of the host's atoms that are gained or lost count at the bulk's energy. The clean boundary has the same cutoffs and k-points.", "method_of_the_resistance": "Landauer transmission at zero bias between two semi-infinite perfect crystals, from plane-wave PAW DFT in our DFT code, in r²SCAN, PBEsol and LAK (the meta-GGA of Lebeda, Aschebrock and Kümmel), all on one structure. The junction's potential comes from a slab of 370 atoms, with about 15 Å or more of each crystal, k-points that span 38 Å or more, a Gaussian smearing of 0.1 eV and no search for lower electronic states. Each crystal's potential comes from a bulk run of its own. The plane waves fade out smoothly around 540 eV in r²SCAN, 510 eV in PBEsol and 570 eV in LAK. The conductance per area, G, is averaged over the electrons' energies at 300 K, with the atoms at rest, and is summed over 42 inequivalent k-points in r²SCAN, on a fixed mesh of 10×8. With G₁ and G₂ the perfect crystals' ballistic conductances, the specific resistance is 1/G − (1/G₁ + 1/G₂)/2, a formula that takes the arriving electrons' directions to be randomised. 1 fΩ m² is 10⁻¹⁵ Ω m². The junction is one boundary of the periodic cell, cut midway to the next on each side, and not relaxed again. The program's second, refined self-consistent run was left out.", "structure_found_by": "The clean boundary is the lowest that r²SCAN relaxed after a search on learned potentials. Each of its repeats was given 4 guests. 2 independent searches, and one more from their best, made 6,422 trials on the learned NEP89 and PET-MAD-XS, many with annealing, that varied the guests' places and the host's atoms. The learned PET-MAD ranked the best, and another learned potential annealed the lowest again. r²SCAN relaxed 8 candidates, and this is the lowest that ended soundly, as the relaxation's mesh ranked them. No larger repeat was tried, and the search kept the boundary to a layer about 10 Å thick. The host could rebuild, so the added resistance includes any change of the host's own form, and the segregation energy any gain that the clean boundary's search had missed.", "tests": "For three lone O and C atoms at such boundaries in Ru and Cu, finer meshes at the boundary changed the segregation energy by at most 0.025 eV (2.5%). A finer sum over k-points, with 15 Å of each crystal in place of 11, changed the added resistance by at most 3% of itself. Thicker grains weren't tested with a guest. Without one, grains about 1.7 times as thick changed the resistance by 7% in MoSi2, by 4% in Cu and by under 2% in seven other conductors. On 15 ordered grain boundaries in 11 conductors, 25 Å of each crystal in the slab changed the resistance by at most 0.5%. As a second code, SIESTA with TBtrans repeated 21 of our smaller general boundaries and faults in PBEsol, on the same structures and by the same formula. Of those, 9 had guests, and all were drawn at random. Our DFT code's whole resistance differed from SIESTA's by a median 0.9%, and by at most 19%.", "lab_check": "We found no usable measurement of what a known amount of an impurity adds to a boundary's resistance. On elemental metals' clean boundaries this method missed its lab check, as in earlier studies, since real polycrystals resisted up to several times as much. These energies haven't been compared with measurements.", "geometry": {"chosen": "At random, from the boundaries with unlike planes on the two sides that fit a small periodic cell, are turned by over 15° and lie over 10° from a symmetric one, leaving out those near Σ3 to Σ11. It stands for a general boundary, but isn't a draw from a real film's.", "lower grain": {"plane": "(1 -4 1)", "along_x": "[-1 -1 -3]"}, "upper grain": {"plane": "(-11 -4 5)", "along_x": "[-1 -1 -3]"}, "disorientation_deg": 35.4, "that_smallest_equivalent_rotation's_axis_from_the_boundary's_normal_deg": 18, "sigma": 27, "largest_strain_of_either_grain_in_the_plane_percent": 0.0, "r²SCAN_lattice_constants_A": [3.151, 3.151, 3.151]}, "doubts": ["Some of these results are doubtful; see the notes after them."], "guests_per_nm2": 3.17, "segregation_energy_eV": {"r²SCAN": -2.41, "PBEsol": -2.4, "RPBE": -2.21}, "resistance": {"r²SCAN": {"specific_resistance_fOhm_m2": 1.06, "conductance_per_fOhm_m2": 0.5328, "perfect_crystal's_ballistic_conductance_per_fOhm_m2": {"lower grain": 1.23, "upper grain": 1.21}, "percent_of_channels_reflected": {"lower grain": 56.6, "upper grain": 56.0}, "percent_that_must_reflect_for_want_of_a_channel_at_the_same_wavevector_of_this_cell": {"lower grain": 3.0, "upper grain": 2.0}, "change_in_the_resistance_on_every_other_k_point_percent": -0.6}, "PBEsol": {"specific_resistance_fOhm_m2": 1.01, "conductance_per_fOhm_m2": 0.5544, "perfect_crystal's_ballistic_conductance_per_fOhm_m2": {"lower grain": 1.27, "upper grain": 1.25}, "percent_of_channels_reflected": {"lower grain": 56.3, "upper grain": 55.7}, "percent_that_must_reflect_for_want_of_a_channel_at_the_same_wavevector_of_this_cell": {"lower grain": 3.0, "upper grain": 2.0}, "change_in_the_resistance_on_every_other_k_point_percent": 0.0}, "LAK": {"specific_resistance_fOhm_m2": 1.12, "conductance_per_fOhm_m2": 0.508, "perfect_crystal's_ballistic_conductance_per_fOhm_m2": {"lower grain": 1.19, "upper grain": 1.16}, "percent_of_channels_reflected": {"lower grain": 57.2, "upper grain": 56.4}, "percent_that_must_reflect_for_want_of_a_channel_at_the_same_wavevector_of_this_cell": {"lower grain": 4.0, "upper grain": 2.0}, "change_in_the_resistance_on_every_other_k_point_percent": -0.3}}, "its_range_across_methods_as_percent_of_their_mean": 10.2, "resistivity_that_one_such_boundary_across_a_line_every_10_nm_would_add_uOhm_cm": {"r²SCAN": 10.6, "PBEsol": 10.1, "LAK": 11.2}, "the_clean_boundary": {"r²SCAN_energy_J_m2": 2.17, "specific_resistance_fOhm_m2": {"r²SCAN": 0.944, "PBEsol": 0.908, "LAK": 0.996}}, "added_resistance": {"fOhm_m2": {"r²SCAN": 0.112, "PBEsol": 0.101, "LAK": 0.122}, "as_percent_of_the_clean": {"r²SCAN": 11.9, "PBEsol": 11.2, "LAK": 12.2}, "agreement": "Every method has the resistance rise.", "fOhm_m2_on_every_other_k_point": {"r²SCAN": 0.107, "PBEsol": 0.1, "LAK": 0.124}}, "the_boundary": {"about": "In r²SCAN, against the perfect crystal with as many atoms. An atom is disturbed if its dozen or so nearest neighbours lie, as a root mean square, over 0.27 Å from their places on either side. Those counts, the distances and the holes are of the host's atoms alone. A guest's neighbours reach to 1.25 times its shortest bond to another element, allowing for the atoms' sizes.", "guests": [{"height_over_the_boundary's_plane_A": 0.7, "neighbours_A": [["Mo", 2.09], ["Mo", 2.09], ["Mo", 2.13], ["Mo", 2.13], ["Mo", 2.16], ["Mo", 2.17]], "Voronoi_volume_A3": 9.8, "Bader_charge_e": -1.56}, {"height_over_the_boundary's_plane_A": -1.2, "neighbours_A": [["Mo", 2.11], ["Mo", 2.21], ["Mo", 2.24], ["Mo", 2.28], ["Mo", 2.3], ["Mo", 2.34], ["Mo", 2.35]], "Voronoi_volume_A3": 10.7, "Bader_charge_e": -1.53}, {"height_over_the_boundary's_plane_A": 0.7, "neighbours_A": [["Mo", 2.09], ["Mo", 2.09], ["Mo", 2.13], ["Mo", 2.13], ["Mo", 2.16], ["Mo", 2.17]], "Voronoi_volume_A3": 9.8, "Bader_charge_e": -1.56}, {"height_over_the_boundary's_plane_A": -1.2, "neighbours_A": [["Mo", 2.11], ["Mo", 2.21], ["Mo", 2.24], ["Mo", 2.28], ["Mo", 2.3], ["Mo", 2.34], ["Mo", 2.35]], "Voronoi_volume_A3": 10.7, "Bader_charge_e": -1.53}], "the_guest_in_the_bulk": {"sort": "an added atom", "neighbours_A": [["Mo", 1.95], ["Mo", 1.95], ["Mo", 2.18], ["Mo", 2.18], ["Mo", 2.18], ["Mo", 2.18]], "Voronoi_volume_A3": 9.2, "Bader_charge_e": -1.56}, "with_the_guests": {"repeat's_area_A2": 126.3, "excess_volume_A3_per_A2": 0.36, "disturbed_atoms_per_nm2": 31.7, "thickness_of_their_layer_A": 6.1, "change_in_pairs_within_3.8_A_per_nm2": {"Mo–Mo": -9.5}, "shortest_distances_A": {"Mo–Mo": {"here": 2.47, "in_the_bulk": 2.73}}, "roomiest_hole's_distance_to_its_atoms_A": {"here": 2.2, "in_the_bulk": 1.76}}, "clean": {"repeat's_area_A2": 126.3, "excess_volume_A3_per_A2": 0.23, "disturbed_atoms_per_nm2": 28.5, "thickness_of_their_layer_A": 4.8, "change_in_pairs_within_3.8_A_per_nm2": {"Mo–Mo": -9.5}, "shortest_distances_A": {"Mo–Mo": {"here": 2.41, "in_the_bulk": 2.73}}, "roomiest_hole's_distance_to_its_atoms_A": {"here": 2.3, "in_the_bulk": 1.76}}}, "structure": {"repeat_in_the_plane_A": [[10.4499, 0.0, 0.0], [0.475, 12.0915, 0.0]], "lower_crystal": {"fills_the_heights_below_A": 0.0, "vectors_A": [[-1.9, -4.0305, 0.0], [5.225, 0.0, 0.0], [-2.85, -1.1196, 0.7426]], "atoms_A": [["Mo", 2.612, 8.621, -0.371]]}, "atoms_between_A": [["Mo", 8.313, 3.483, 0.357], ["Mo", 3.088, 3.483, 0.357], ["Mo", 6.886, 11.531, 0.367], ["Mo", 1.661, 11.531, 0.367], ["Mo", 10.21, 7.493, 0.369], ["Mo", 4.985, 7.493, 0.369], ["Mo", 0.244, 2.364, 1.102], ["Mo", 5.468, 2.364, 1.102], ["Mo", 4.037, 10.4, 1.122], ["Mo", 9.262, 10.4, 1.122], ["Mo", 7.362, 6.374, 1.13], ["Mo", 2.137, 6.374, 1.13], ["Mo", 2.619, 1.239, 1.829], ["Mo", 7.844, 1.239, 1.829], ["Mo", 9.735, 5.266, 1.86], ["Mo", 4.51, 5.266, 1.86], ["Mo", 6.411, 9.278, 1.865], ["Mo", 1.186, 9.278, 1.864], ["Mo", 10.226, 0.107, 2.583], ["Mo", 5.001, 0.107, 2.583], ["Mo", 1.673, 4.152, 2.627], ["Mo", 6.898, 4.152, 2.627], ["Mo", 8.786, 8.155, 2.64], ["Mo", 3.561, 8.155, 2.64], ["Mo", 7.839, 11.072, 3.312], ["Mo", 2.614, 11.072, 3.312], ["Mo", 4.031, 3.039, 3.327], ["Mo", 9.256, 3.039, 3.327], ["Mo", 5.926, 7.048, 3.363], ["Mo", 0.701, 7.048, 3.363], ["Mo", 1.206, 1.928, 4.036], ["Mo", 6.431, 1.928, 4.036], ["Mo", 10.204, 9.952, 4.083], ["Mo", 4.979, 9.952, 4.083], ["Mo", 3.065, 5.924, 4.145], ["Mo", 8.29, 5.924, 4.145], ["Mo", 8.818, 0.787, 4.719], ["Mo", 3.593, 0.787, 4.719], ["Mo", 5.41, 4.839, 4.802], ["Mo", 0.185, 4.839, 4.802], ["Mo", 7.334, 8.836, 4.842], ["Mo", 2.109, 8.836, 4.842], ["Mo", 6.457, 11.753, 5.519], ["Mo", 1.232, 11.753, 5.519], ["Mo", 9.713, 7.684, 5.631], ["Mo", 4.488, 7.684, 5.631], ["Mo", 2.536, 3.802, 5.752], ["Mo", 7.761, 3.802, 5.753], ["Mo", 4.943, 2.677, 6.225], ["Mo", 10.168, 2.677, 6.225], ["Mo", 8.793, 10.626, 6.269], ["Mo", 3.568, 10.626, 6.269], ["Mo", 6.781, 6.54, 6.376], ["Mo", 1.556, 6.54, 6.376], ["Mo", 2.29, 1.461, 6.795], ["Mo", 7.515, 1.46, 6.795], ["C", 6.095, 4.505, 7.024], ["C", 0.87, 4.505, 7.024], ["Mo", 5.92, 9.531, 7.043], ["Mo", 0.695, 9.531, 7.043], ["Mo", 4.23, 5.451, 7.313], ["Mo", 9.455, 5.451, 7.313], ["Mo", 9.91, 0.37, 7.615], ["Mo", 4.685, 0.37, 7.615], ["Mo", 2.939, 8.232, 7.727], ["Mo", 8.164, 8.232, 7.727], ["Mo", 0.916, 2.779, 8.517], ["Mo", 6.141, 2.778, 8.517], ["Mo", 2.482, 11.964, 8.668], ["Mo", 7.707, 11.964, 8.668], ["C", 3.567, 6.587, 8.933], ["C", 8.792, 6.587, 8.933], ["Mo", 10.728, 7.538, 8.972], ["Mo", 5.503, 7.538, 8.972], ["Mo", 1.833, 5.351, 8.982], ["Mo", 7.059, 5.351, 8.983], ["Mo", 9.477, 10.013, 9.07], ["Mo", 4.253, 10.013, 9.07], ["Mo", 8.55, 2.806, 9.432], ["Mo", 3.325, 2.807, 9.432], ["Mo", 9.867, 0.608, 10.082], ["Mo", 4.642, 0.608, 10.082], ["Mo", 6.567, 10.256, 10.14], ["Mo", 1.342, 10.256, 10.14], ["Mo", 8.01, 7.957, 10.426], ["Mo", 2.785, 7.957, 10.426], ["Mo", 9.495, 5.592, 10.633], ["Mo", 4.27, 5.592, 10.633], ["Mo", 0.449, 3.408, 10.928], ["Mo", 5.674, 3.408, 10.928], ["Mo", 7.05, 1.088, 11.123], ["Mo", 1.825, 1.088, 11.123], ["Mo", 8.907, 10.836, 11.459], ["Mo", 3.682, 10.836, 11.459], ["Mo", 5.176, 8.514, 11.628], ["Mo", 10.401, 8.514, 11.628], ["Mo", 1.363, 6.206, 11.809], ["Mo", 6.588, 6.206, 11.809], ["Mo", 8.021, 3.908, 12.043], ["Mo", 2.796, 3.908, 12.043], ["Mo", 9.416, 1.616, 12.403], ["Mo", 4.191, 1.616, 12.403], ["Mo", 6.089, 11.351, 12.648], ["Mo", 0.864, 11.351, 12.648], ["Mo", 2.296, 9.039, 12.887], ["Mo", 7.521, 9.038, 12.887], ["Mo", 8.963, 6.727, 13.082], ["Mo", 3.738, 6.727, 13.082], ["Mo", 10.394, 4.433, 13.351], ["Mo", 5.169, 4.433, 13.351], ["Mo", 1.351, 2.112, 13.604], ["Mo", 6.576, 2.112, 13.604], ["Mo", 3.244, 11.891, 13.87], ["Mo", 8.469, 11.891, 13.87], ["Mo", 9.901, 9.556, 14.124], ["Mo", 4.676, 9.556, 14.124], ["Mo", 6.107, 7.251, 14.346], ["Mo", 0.882, 7.251, 14.346], ["Mo", 7.529, 4.951, 14.565], ["Mo", 2.304, 4.951, 14.565], ["Mo", 8.953, 2.653, 14.828], ["Mo", 3.729, 2.653, 14.828], ["Mo", 10.376, 0.322, 15.097], ["Mo", 5.151, 0.322, 15.097], ["Mo", 7.048, 10.088, 15.349], ["Mo", 1.823, 10.088, 15.349], ["Mo", 8.477, 7.772, 15.595], ["Mo", 3.252, 7.772, 15.595]], "upper_crystal": {"fills_the_heights_above_A": 15.71, "vectors_A": [[-5.225, 0.0, 0.0], [-0.475, -12.0915, 0.0], [1.425, -2.3138, 0.2475]], "atoms_A": [["Mo", 8.479, 7.783, 15.587]]}}, "notes_on_the_results": {"doubts": ["The host has changed its form, which the added resistance includes. With the guests taken out again, r²SCAN relaxes it to 0.06 eV a repeat above the clean form, where it has 1.02 fΩ m² against the clean form's 0.944."]}, "run_times": ["search for the boundary's low forms, on the learned potentials NEP89, PET-MAD-XS and PET-MAD, 3 runs: 4,017 to 4,037 s each on 32 vCPUs (AMD EPYC, Intel Xeon).", "anneals by molecular dynamics, and relaxations with a learned potential, and not DFT (256 atoms): 401 s on one shared H100.", "r²SCAN relaxation of a form of the boundary, in our DFT code, 8 runs (256 to 258 atoms): 274 to 725 s each on 32 vCPUs (AMD EPYC, AMD EPYC 9755, Intel Xeon).", "r²SCAN single points of the grains' perfect crystals, in our DFT code, 2 runs (1 atoms): 8 to 16 s each on one H200.", "r²SCAN relaxation of the clean boundary, in our DFT code (248 atoms): 13 s on one H200.", "relaxations of the guest in the perfect crystal's holes, on the learned potential PET-MAD (145 atoms): 44 s on 32 vCPUs (AMD EPYC).", "r²SCAN relaxation of the guest in the perfect crystal, in our DFT code, 2 runs (144 to 145 atoms): 14 to 24 s each on one H200.", "r²SCAN single point of the perfect supercell, in our DFT code, 2 runs (144 atoms): 8 to 79 s each on one H200.", "r²SCAN single point of the guest in the perfect crystal, in our DFT code (145 atoms): 89 s on one H200.", "PBEsol relaxation of the bulk, in our DFT code (1 atoms): 7 s on 16 vCPUs (AMD EPYC).", "PBEsol single point of the guest in the perfect crystal, in our DFT code (145 atoms): 55 s on one H200.", "PBEsol single point of the perfect supercell, in our DFT code (144 atoms): 38 s on one H200.", "RPBE relaxation of the bulk, in our DFT code (1 atoms): 9 s on 16 vCPUs (AMD EPYC).", "RPBE single point of the guest in the perfect crystal, in our DFT code (145 atoms): 60 s on one H100.", "RPBE single point of the perfect supercell, in our DFT code (144 atoms): 38 s on one H200.", "r²SCAN single point of the bicrystal with its guests, in our DFT code (256 atoms): 216 s on one H100.", "PBEsol single point of the bicrystal with its guests, in our DFT code (256 atoms): 101 s on one H100.", "PBEsol single points of the grains' perfect crystals, in our DFT code (1 atoms): 12 s on one H200.", "RPBE single point of the bicrystal with its guests, in our DFT code (256 atoms): 105 s on one H100.", "RPBE single points of the grains' perfect crystals, in our DFT code (1 atoms): 26 s on one H200.", "r²SCAN single point of the bicrystal, in our DFT code (248 atoms): 186 s on one H200.", "PBEsol single point of the bicrystal, in our DFT code (248 atoms): 91 s on one H200.", "RPBE single point of the bicrystal, in our DFT code (248 atoms): 102 s on one H200.", "r²SCAN transmission in our DFT code, 2 runs (366 to 370 atoms): 575 to 615 s each on one H100.", "PBEsol transmission in our DFT code (370 atoms): 353 s on one H100.", "LAK transmission in our DFT code (370 atoms): 680 s on one H100.", "r²SCAN transmission in our DFT code (366 atoms): 341 s on one H200.", "PBEsol transmission in our DFT code (366 atoms): 330 s on one H200.", "LAK transmission in our DFT code (366 atoms): 398 s on one H200.", "r²SCAN relaxation of the boundary with its guests taken out again, in our DFT code (248 atoms): 27 s on one H100."]}